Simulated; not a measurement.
{"formula": "Ca2Ga2Sn", "space_group": "Cmmm", "property": "plasma frequency and Fermi velocity", "method": {"name": "r²SCAN", "program": "The DFT code and BoltzTraP2 26.3.1", "known_error": "In our tests on 28 metals, its plasma frequencies missed the measured ones by 13% in the median and were mostly too high, most of all in the magnets Fe and FeSn, at 1.7 and 2.6 times the measured."}, "notes": ["BoltzTraP2 interpolated the bands from 1919 irreducible k-points. The sums over the Fermi surface are at 300 K, without spin–orbit coupling. The plasma frequency is Drude's, unscreened. All electrons are taken to have one mean free path λ, which isn't calculated. Correlations that make electrons heavier are left out."], "structure": {"cell": {"a": 4.47, "b": 14.805, "c": 3.599}, "sites": [["Ca", "4i", 0, 0.1174, 0], ["Ga", "4j", 0, 0.2949, 0.5], ["Sn", "2c", 0.5, 0, 0.5]], "relaxed_in": "r²SCAN", "starting_structure": "a calculated one from the Alexandria database"}, "values": {"plasma_frequency_eV": 5.69, "rms_fermi_velocity_1e5_m_per_s": 8.71, "resistivity_times_mean_free_path_1e-16_ohm_m2": 14.0, "lowest_plasma_frequency_eV": 3.73, "highest_plasma_frequency_eV": 7.34, "resistivity_times_mean_free_path_along_best_axis_1e-16_ohm_m2": 9.24, "resistivity_times_mean_free_path_along_worst_axis_1e-16_ohm_m2": 25.5}, "ground_state": {"method": "r²SCAN", "program": "dft", "energy_above_hull_meV_per_atom": 103, "magnetic_order": "none"}, "notes_on_the_results": {"notes": ["The plasma frequency is 7.34 eV along c, 5.42 along b and 3.73 along a, with a root mean square of 5.69. On their own k-mesh, these sums have 0.39 states per eV and atom at the Fermi level.", "The resistivity times λ is 9.24 × 10⁻¹⁶ Ω m² along c, 14.9 along b and 25.5 along a, with a harmonic mean of 14.0."]}, "run_times": {"this_property": ["r²SCAN single point with band energies, 5 runs (5 atoms, 384 k-points): from 12 s (bands at 124 k-points) to 18 s (bands at 320 k-points) on 4 vCPUs (AMD EPYC), summing to 72 s.", "r²SCAN single point with band energies, 2 runs (5 atoms, 384 k-points): 8 s (bands at 748 k-points) and 13 s (bands at 1,919 k-points) on 16 vCPUs (AMD EPYC).", "BoltzTraP2, band interpolation and Boltzmann transport, 4 runs (5 atoms): from 10 s (4 bands, 124 irreducible k-points) to 32 s (5 bands, 1,919 irreducible k-points) on 4 vCPUs (AMD EPYC), summing to 65 s.", "Together these used 15 vCPU-minutes."]}}